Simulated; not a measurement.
{"formula": "Ca2AgAuBi2", "space_group": "Pm", "property": "relaxed structure and formation energy", "method": {"name": "r²SCAN+rVV10", "program": "our DFT code"}, "notes": ["A learned potential took the relaxation's first steps, and DFT finished it. No distortion of lower symmetry was looked for, except any that an order of spins or orbitals brings, so the crystal may be unstable against one.", "The hull is built from a list of measured and predicted phases of these elements, in the same method. Most of those were relaxed by a learned potential and then loosely by DFT, which in a few left the potential's cell as it was.", "In our tests the cohesive energies of 22 transition metals missed by 0.4 eV per atom on average, and a compound carries its elements' errors in proportion.", "Without spin–orbit coupling, which lowers free atoms of Tl, Pb, Bi and Po, the cohesive energy is too high.", "A label such as Ca1 counts that element's sites, in the structure's order.", "The formation energy is relative to fcc Ca, fcc Ag, fcc Au and rhombohedral Bi.", "Our list of phases has no other structure of this formula, so none was compared."], "caution": "Some of these results are doubtful; see the notes after them.", "values": {"formation_energy_eV_per_atom": -0.704, "energy_above_hull_meV_per_atom": 18, "cohesive_energy_eV_per_atom": 3.45, "band_gap_eV": 0.0, "states_at_fermi_level_per_eV_per_atom": 0.03, "unenhanced_sommerfeld_coefficient_mJ_per_K2_per_mol_of_atoms": 0.08, "density_g_per_cm3": 8.2, "volume_Å3_per_atom": 27.1, "magnetic_order": "none", "formation_energy_with_spin_orbit_eV_per_atom": -0.686, "band_gap_with_spin_orbit_eV": 0.0, "states_at_fermi_level_with_spin_orbit_per_eV_per_atom": 0.07, "dimensions_of_bonding": 3, "is_polar": true, "nearest_neighbours_Å": {"Ca–Au": 2.95, "Au–Bi": 2.96, "Ag–Bi": 2.97, "Ca–Ag": 2.98}, "neighbours": {"Ca1, Ca2 and Ca7": "3 Au at 2.96 to 2.99 Å, 1 Ag at 2.98 to 3.00 Å and 6 Bi at 3.42 to 3.46 Å", "Ca3, Ca5 and Ca8": "2 Au at 2.95 to 2.96 Å, 2 Ag at 3.00 Å and 6 Bi at 3.41 to 3.48 Å", "Ca4": "4 Ag (2 at 2.98, 1 at 2.99 and 1 at 3.00 Å) and 6 Bi (3 at 3.43 and 3 at 3.44 Å)", "Ca6": "1 Au at 2.95 Å, 3 Ag (1 at 2.98 and 2 at 2.99 Å) and 6 Bi (3 at 3.43 and 3 at 3.45 Å)", "Ag1, Ag2, Ag3 and Ag4": "4 Bi at 2.97 to 2.99 Å and 4 Ca at 2.98 to 3.00 Å", "Au1, Au2 and Au4": "4 Bi at 2.96 to 3.00 Å and 4 Ca at 2.95 to 2.99 Å", "Au3": "4 Ca (2 at 2.95 and 2 at 2.96 Å) and 4 Bi (2 at 2.98, 1 at 2.99 and 1 at 3.00 Å)", "Bi1, Bi4 and Bi6": "2 Ag at 2.97 Å, 2 Au at 2.98 to 2.99 Å and 6 Ca at 3.41 to 3.48 Å", "Bi2, Bi7 and Bi8": "3 Ag at 2.97 to 2.99 Å, 1 Au at 3.00 Å and 6 Ca at 3.43 to 3.47 Å", "Bi3": "1 Ag at 2.97 Å, 3 Au at 2.98 Å and 6 Ca (2 at 3.43, 3 at 3.44 and 1 at 3.46 Å)", "Bi5": "4 Au (3 at 2.96 and 1 at 2.97 Å) and 6 Ca (1 at 3.42, 3 at 3.43 and 2 at 3.44 Å)"}, "lowest_mixture_of_other_formulas": [{"formula": "CaAgBi", "space_group": "P6_3mc", "share_of_atoms": 0.5, "formation_energy_eV_per_atom": -0.65, "structure_is_from": "the Materials Project"}, {"formula": "CaAuBi", "space_group": "F-43m", "share_of_atoms": 0.5, "formation_energy_eV_per_atom": -0.794, "structure_is_from": "the Materials Project"}], "energy_above_that_mixture_meV_per_atom": 18}, "structure": {"cell": {"a": 8.425, "b": 4.862, "c": 16.125, "beta": 100.03}, "sites": [["Ca", "1a", 0, 0, 0], ["Ca", "1a", 0.2477, 0, 0.7498], ["Ca", "1a", 0.4959, 0, 0.4986], ["Ca", "1a", 0.7493, 0, 0.2499], ["Ca", "1b", 0.0051, 0.5, 0.5028], ["Ca", "1b", 0.2524, 0.5, 0.252], ["Ca", "1b", 0.5013, 0.5, 0.9994], ["Ca", "1b", 0.7543, 0.5, 0.7513], ["Ag", "1a", 0.0636, 0, 0.1881], ["Ag", "1a", 0.563, 0, 0.6878], ["Ag", "1a", 0.8134, 0, 0.4387], ["Ag", "1b", 0.5625, 0.5, 0.1873], ["Au", "1a", 0.3121, 0, 0.9365], ["Au", "1b", 0.0639, 0.5, 0.6892], ["Au", "1b", 0.3121, 0.5, 0.4381], ["Au", "1b", 0.8138, 0.5, 0.9371], ["Bi", "1a", 0.1236, 0, 0.3752], ["Bi", "1a", 0.3753, 0, 0.1254], ["Bi", "1a", 0.6252, 0, 0.8749], ["Bi", "1a", 0.8744, 0, 0.6255], ["Bi", "1b", 0.1264, 0.5, 0.8759], ["Bi", "1b", 0.3775, 0.5, 0.6263], ["Bi", "1b", 0.6273, 0.5, 0.3756], ["Bi", "1b", 0.8762, 0.5, 0.126]], "relaxed_in": "r²SCAN+rVV10", "before_relaxation": {"source": "a calculated one from the Open Quantum Materials Database", "space_group": "Pm", "cell": {"a": 8.538, "b": 4.927, "c": 16.335, "beta": 99.99}, "sites": [["Ca", "1a", 0, 0, 0], ["Ca", "1a", 0.2472, 0, 0.7504], ["Ca", "1a", 0.496, 0, 0.499], ["Ca", "1a", 0.7499, 0, 0.2503], ["Ca", "1b", 0.0057, 0.5, 0.5027], ["Ca", "1b", 0.2523, 0.5, 0.2526], ["Ca", "1b", 0.5011, 0.5, 0.9997], ["Ca", "1b", 0.7549, 0.5, 0.7517], ["Ag", "1a", 0.0638, 0, 0.1883], ["Ag", "1a", 0.5631, 0, 0.6883], ["Ag", "1a", 0.8137, 0, 0.4388], ["Ag", "1b", 0.5629, 0.5, 0.1879], ["Au", "1a", 0.3125, 0, 0.9373], ["Au", "1b", 0.0639, 0.5, 0.689], ["Au", "1b", 0.3129, 0.5, 0.4385], ["Au", "1b", 0.8137, 0.5, 0.9377], ["Bi", "1a", 0.1242, 0, 0.3755], ["Bi", "1a", 0.3757, 0, 0.1261], ["Bi", "1a", 0.6253, 0, 0.8753], ["Bi", "1a", 0.8746, 0, 0.6256], ["Bi", "1b", 0.1266, 0.5, 0.8762], ["Bi", "1b", 0.3777, 0.5, 0.6267], ["Bi", "1b", 0.6277, 0.5, 0.376], ["Bi", "1b", 0.8764, 0.5, 0.1265]]}}, "notes_on_the_results": {"notes": ["The values with spin–orbit coupling rest on a further run, with no atom moved. All the others leave it out. In our tests on six compounds, our DFT code and VASP differed by 0.01 eV per atom on average in the coupling's effect on the formation energy. The coupling's change in the states at the Fermi level is only rough, above all near a band's edge, since its tetrahedra aren't corrected for the bands' curvature.", "The states at the Fermi level are averaged over about 0.1 eV. Its bands overlap so little that this average may be what gives it most of them, so they and the Sommerfeld coefficient are only rough.", "No lower state came from starting with parallel spins.", "It has no gap, as the valence and conduction bands overlap, by at least 0.14 eV.", "With spin–orbit coupling it has no gap, as the valence and conduction bands overlap by at least 0.19 eV. Without it there is none, as they overlap by at least 0.14 eV. The two overlaps come from different k-points, so a change in them needn't all be the coupling's.", "Its bands, in r²SCAN+rVV10, touch or overlap only slightly, and that functional can close a real gap."], "on_the_method": {"known_error": "On compounds with a large volume per atom in our tests, it missed measured formation enthalpies by 0.06 eV per atom and volumes by 1.7% on average. Its competing phases and elements may have used any of our builds. Put on one zero, their energies agreed within 0.13 meV per atom in nine of ten, but about one magnetic run in fifty ended in another state."}}, "run_times": {"relaxation_and_ground_state": ["The learned potential PET-MAD, first guess at the structure, which DFT may not use (24 atoms): 12 s on 4 vCPUs (Intel Xeon).", "Our DFT code, r²SCAN+rVV10 single point, 6 runs (24 atoms): from 29 s (60 k-points, light settings) to 65 s (144 k-points) on 16 vCPUs (Intel Xeon), summing to 4.5 min.", "Our DFT code, r²SCAN+rVV10 relaxation, 2 runs (24 atoms, 4 steps): 21 s (36 k-points) and 74 s (70 k-points) on 16 vCPUs.", "Our DFT code, r²SCAN+rVV10 single point with band energies, 3 runs (24 atoms, 64 k-points): from 76 s (bands at 15 k-points) to 2.6 min (bands at 100 k-points) on 16 vCPUs (Intel Xeon), summing to 5.5 min.", "Our DFT code, r²SCAN+rVV10 single point with density of states (24 atoms, 32 k-points, 256-point k-mesh for the density of states): 3.9 min on 16 vCPUs (Intel Xeon).", "Our DFT code, r²SCAN+rVV10+SOC single point with density of states (24 atoms, 32 k-points, 256-point k-mesh for the density of states): 40 min on 16 vCPUs (Intel Xeon).", "Our DFT code, r²SCAN+rVV10+SOC single point with band energies (24 atoms, 32 k-points, bands at 13 k-points): 3.1 min on 16 vCPUs (Intel Xeon).", "Together these used 16 vCPU-hours."]}}